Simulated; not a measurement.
{"formula": "LiCaMnH8", "space_group": "I-4", "property": "electric field gradients and quadrupole couplings", "method": {"name": "r²SCAN", "program": "dft", "known_error": "In our tests on 74 crystals, 83 quadrupole couplings of various elements lay typically 10% from the measured ones, and within 25% four times in five, though small ones can be far off."}, "notes": ["The gradients are for atoms at rest. Vzz is the tensor's principal value of largest size. A coupling is the size of eQVzz/h, for the isotope's tabulated quadrupole moment Q (Stone, IAEA, INDC(NDS)-0833, 2021). A site's number counts its element's sites in the structure's order.", "Our tests had no ²H.", "The remaining notes are on the crystal's structure and ground state.", "The gap in r²SCAN is typically 20 to 30% too narrow, by our tests."], "values": {"sites": {"Li": {"Vzz_1e21_V_per_m2": 0.032, "asymmetry": 0.0, "isotope": "7Li", "quadrupole_coupling_size_MHz": 0.031, "highest_NQR_line_MHz": 0.016}, "Ca": {"Vzz_1e21_V_per_m2": 1.29, "asymmetry": 0.0, "isotope": "43Ca", "quadrupole_coupling_size_MHz": 1.27, "highest_NQR_line_MHz": 0.272}, "Mn": {"Vzz_1e21_V_per_m2": 7.15, "asymmetry": 0.0, "Vzz_axis": "along c", "isotope": "55Mn", "quadrupole_coupling_size_MHz": 57.1, "highest_NQR_line_MHz": 17.1}, "H1": {"Vzz_1e21_V_per_m2": 1.24, "asymmetry": 0.35, "isotope": "2H", "quadrupole_coupling_size_MHz": 0.086, "highest_NQR_line_MHz": 0.072}, "H2": {"Vzz_1e21_V_per_m2": 0.98, "asymmetry": 0.19, "isotope": "2H", "quadrupole_coupling_size_MHz": 0.068, "highest_NQR_line_MHz": 0.054}}}, "structure": {"cell": {"a": 5.135, "c": 6.954}, "sites": [["Li", "2a", 0, 0, 0], ["Ca", "2b", 0, 0, 0.5], ["Mn", "2c", 0, 0.5, 0.25], ["H", "8g", 0.0976, 0.3697, 0.0659], ["H", "8g", 0.2031, 0.7238, 0.2034]], "relaxed_in": "r²SCAN", "starting_structure": "a calculated one, made by putting other elements into a structure from the Materials Project or the Crystallography Open Database and relaxing it with the learned potential PET-OMat"}, "ground_state": {"method": "r²SCAN", "program": "dft", "energy_above_hull_meV_per_atom": 20, "magnetic_order": "none"}, "notes_on_the_results": {"notes": ["By Löwdin's projections, Mn's d orbitals hold 6.23 electrons, and dxy + dx²−y² − (dxz + dyz)/2 − dz² is +0.44, with z along the axis of Vzz. These counts move charge from anions to cations, so they compare only between sites with like neighbours, and to about 0.03 electron. A positive imbalance makes Vzz more positive, but uneven p orbitals, which aren't counted, often outweigh it."]}, "run_times": {"this_property": ["r²SCAN single point with electric field gradients (11 atoms, 432 k-points): 11 s on 4 vCPUs (Intel Xeon).", "r²SCAN single point (11 atoms, 432 k-points): 8 s on 4 vCPUs (Intel Xeon).", "Together these used 76 vCPU-seconds."]}}